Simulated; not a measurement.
{"formula": "ZnCoPu2O8", "space_group": "Cmmm", "property": "effective masses", "method": {"name": "r²SCAN+U without spin–orbit coupling or phonons, as the bare bands' conductivity masses, averaged over each edge's carriers at 300 K", "program": "The DFT code and BoltzTraP2 26.3.1"}, "notes": ["A carrier's mass is the harmonic mean over directions.", "The distance to the next band is the least at one k-point, among the states within 0.1 eV of the edge.", "The moments are held in their order, which a real crystal may have lost at 300 K. Another order, even of nearly the same energy, can halve or double a heavy mass.", "Values are capped at 50 mₑ. A heavier mass is only rough, and the interpolation's noise can make it far too light.", "These masses can depend strongly on the U, and with the same U two codes differed by a quarter in one of our tests. Real carriers in such a crystal may hop as small polarons, which are left out.", "In reality an actinide's 5f bands are much changed by spin–orbit coupling and by correlation, which are left out, so the figures for any edge that is made of them are only a rough guide.", "The remaining notes are on the crystal's structure and ground state.", "A partly filled 5f shell has several states in r²SCAN, and a calculation can end in one that is up to 0.1 eV per atom above the lowest, with another gap and another ranking of the magnetic orders.", "r²SCAN puts the filled 5f levels of plutonium too high and the empty ones too low, so the real gap may be much wider than r²SCAN's, as it was by 1.5 to 2 eV in our tests of three dioxides.", "r²SCAN+U can choose the wrong magnetic order, or give one to a crystal that really has none."], "caution": "Some of these results are doubtful; see the notes after them.", "values": {"electron_mass_mₑ": 3.5, "electron_masses_by_direction_mₑ": {"along c": 1.3, "along b": 9.9, "along a": "over 50"}, "electron_density_of_states_mass_mₑ": 7.4, "effective_density_of_conduction_states_at_300_K_per_cm3": 5e+20, "distance_to_the_next_conduction_band_of_its_spin_eV": 0.03, "hole_mass_mₑ": 4.1, "hole_masses_by_direction_mₑ": {"along c": 2.1, "along b": 4.0, "along a": "over 50"}, "hole_density_of_states_mass_mₑ": 7.5, "effective_density_of_valence_states_at_300_K_per_cm3": 5.1e+20, "distance_to_the_next_valence_band_of_its_spin_eV": 0.13}, "structure": {"cell": {"a": 6.491, "b": 6.482, "c": 6.958}, "sites": [["Zn", "2a", 0, 0, 0], ["Co", "2d", 0, 0, 0.5], ["Pu", "4l", 0, 0.5, 0.2505], ["O", "4i", 0, 0.2996, 0], ["O", "4j", 0, 0.3, 0.5], ["O", "8o", 0.2075, 0, 0.2528]], "relaxed_in": "r²SCAN+U (U = 2.3 eV on Co)", "starting_structure": "a calculated one from the Alexandria database"}, "ground_state": {"method": "r²SCAN+U", "program": "dft", "energy_above_hull_meV_per_atom": 70, "magnetic_order": "antiferromagnetic"}, "notes_on_the_results": {"notes": ["Electrons: 1.33 mₑ along c, 9.86 along b and over 190 along a, with a harmonic mean of 3.49. Their density-of-states mass, with all bands and valleys, is 7.39 mₑ. At the edge's own wavevector, the next band of its spin lies 0.10 eV higher. Among the states within 0.1 eV of the edge, that vertical distance falls to about 0.03 eV.", "Holes: 2.08 mₑ along c, 4.01 along b and 250 along a, with a harmonic mean of 4.09. Their density-of-states mass, with all bands and valleys, is 7.46 mₑ. At the edge's own wavevector, the next band of its spin lies 0.23 eV lower. Among the states within 0.1 eV of the edge, that vertical distance falls to about 0.13 eV.", "The gap of these bands, 0.61 eV, is well under HSE06's, 1.89, so their edges may be other states than the real ones, or have other shapes.", "The magnetic cell is twice as large as the crystal's primitive cell. That folds the bands, so the next band can be the same one, brought from another wavevector.", "The remaining notes are on the crystal's structure and ground state.", "The ground state's moments on plutonium are the spins alone, without the orbital moments that spin–orbit coupling brings. The real moments on plutonium, and their order, may be quite different, or they may vanish.", "In its magnetic order, a distortion strains the crystal by up to 0.8% and shifts atoms by up to 0.05 Å, which is averaged out in the structure that is given."], "on_the_method": {"known_error": "We have no test on magnets or on bands as narrow as its electrons' and holes', whose masses depend strongly on the functional and the U, and whose real carriers often hop as small polarons."}}, "run_times": {"this_property": ["r²SCAN+U single point with band energies, 6 runs (24 atoms, 128 k-points, spin-polarised): from 44 s (bands at 2 k-points) to 4.3 min (bands at 254 k-points) on 16 vCPUs (Intel Xeon), summing to 12 min.", "BoltzTraP2, band interpolation and Boltzmann transport (24 atoms, 10 bands, 563 irreducible k-points): 8 s on 4 vCPUs (Intel Xeon).", "Together these used 3.1 vCPU-hours."]}}